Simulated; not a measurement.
{"formula": "YN", "space_group": "Fm-3m", "property": "barrier to an ion's migration", "of": {"ion": "N", "charge": -3, "mechanism": "vacancy", "path": "the easiest"}, "method": {"name": "HSE06 in a supercell, on paths from nudged elastic bands in the learned potential PET-MAD", "program": "The DFT code, with UPET 0.3.1 and ASE 3.30 for the paths", "known_error": "In our tests on 21 barriers of charged defects in insulators, nearly all of them vacancies, HSE06 missed the measured one by 0.16 eV on average and was too low in 17, where r²SCAN missed by 0.13 eV; none of those had a charge of over 2, for which supercells err more."}, "notes": ["The barrier is the least energy, above the lowest form of one isolated vacancy, at which the hops that were found join into an endless path. The energy to make the vacancy, its binding to other defects, and zero-point motion are left out.", "The potential's own values come from structures that the learned potential PET-MAD relaxed and DFT didn't. The potential was trained on r²SCAN, and has no notion of charge.", "HSE06 samples the supercell's whole zone with a mesh of 8 k-points.", "The search follows a limited number of forms and hops, and can miss a lower path.", "Fixed settings of the search for hops, unless a run says otherwise: BFGS relaxes the defect's forms to 0.015 eV/Å or for 150 steps, whichever comes first. A band starts with 5 to 9 images between its ends, and has springs of 1 eV/Å² and the improved tangent. FIRE moves it to 0.3 eV/Å or for 25 steps, and then, with its top image climbing and looser limits for the others, to 0.04 eV/Å or for 80 steps. A band that passes a resting place is split there. A top image that hasn't settled is then moved on its own, by BFGS. A hop is given up if its ends relax to other places, if over 0.12 eV/Å is left on its top image, or if an atom jumps over 2.2 Å between images. In a larger cell BFGS relaxes each form and saddle to 0.01 eV/Å or for 110 steps, with a saddle kept from moving along its band. Any band still running 120 minutes into the search is stopped, and so is any relaxation at 180 minutes.", "Fixed settings of DFT's correction of a hop: it takes up to 10 quasi-Newton steps, which start from the potential's force constants and move no atom over 0.2 Å. They end once the next is predicted to change the energy by under 0.02 eV, or 0.06 after the last that is allowed, and that change is added. A saddle whose first forces reach 0.15 eV/Å (rms) is also tested by a step off it, if any step is left. HSE06 takes its own such steps after the semilocal functional's, from that one's geometry and force constants wherever it has settled the cell."], "caution": "Some of these results are doubtful; see the notes after them.", "values": {"barrier_eV": 2.54, "path_crosses_the_crystal": "in all three directions", "hops_calculated_in_DFT": [{"between": "two N sites", "length_Å": 3.46, "direction": "along ⟨110⟩", "saddle_above_the_lowest_form_eV": 2.54}], "neighbours_of_the_moving_ion": {"at_the_limiting_saddle": "2 Y at 2.10 Å, 2 more Y at 2.59 Å and 2 N at 2.87 Å", "nearest_other_atom_there": "N at 3.42 Å", "nearest_Y_there_had_they_not_moved": "1.79 Å", "nearest_Y_when_it_is_on_its_lattice_site": "6 at 2.45 Å"}, "by_the_learned_potential_alone": {"barrier_without_size_correction_eV": 3.26, "energies_along_the_limiting_hop_without_size_correction_eV": [0.0, 0.53, 1.75, 2.83, 3.26, 2.88, 1.83, 0.57, 0.0], "limiting_hop_bows_by_Å": 0.5}}, "structure": {"cell": {"a": 4.896}, "sites": [["Y", "4a", 0, 0, 0], ["N", "4b", 0.5, 0.5, 0.5]], "relaxed_in": "r²SCAN", "starting_structure": "a measured one from the Crystallography Open Database"}, "ground_state": {"method": "r²SCAN", "program": "dft", "energy_above_hull_meV_per_atom": 0, "magnetic_order": "none"}, "notes_on_the_results": {"notes": ["The supercell has 54 atoms and repeats every 10.4 Å, with the crystal's lattice held. The vacancy is made by removing N³⁻, against a uniform background charge, so no polaron goes with it. A real vacancy may take a lower charge than that. The lattice is r²SCAN's, and HSE06's own could give another barrier. The potential has no notion of charge, so its own energies may be those of another charge.", "The barrier isn't corrected for the strain between the defect and its periodic copies, which is often worth 0.1 eV. The potential's correction, from a cell of 324 atoms (18.0 Å), wasn't applied, since its energies, on structures that it relaxed and DFT didn't, shift there against each other by up to 0.36 eV, which for an anion's vacancy may come from a change of its charge in the potential, and not from strain. By a sum over point charges, the charge's interaction with its copies makes the barrier too high by about 2.0 eV divided by the static permittivity, which wasn't calculated.", "For comparison, r²SCAN by the DFT code puts the limiting saddle 2.58 eV above the same form of the vacancy, in the same supercell, where HSE06 has 2.54.", "On the vacancy and the saddle as r²SCAN had relaxed them, HSE06 found forces of 0.07 and 0.05 eV/Å (rms), so small that the gain from relaxing was only estimated.", "The saddle that limits the potential's easiest path in the larger cell lies there at 2.90 eV, against 3.26 eV in the supercell, so the cell's size may matter more than usual. The potential's own barrier is rough, as any over 3 eV is, since a potential learns few cells that are so squeezed.", "In the supercell the potential has 3.26 eV for the saddle that limits its own easiest path, and on the same structures, with no atom moved, a second potential, PET-OMat, has 3.32 eV.", "The remaining notes are on the crystal's structure and ground state.", "At its size, the gap in r²SCAN is typically 20 to 40% too narrow, by our tests, and can be under half the real one."]}, "run_times": {"this_property": ["HSE06 single point, 3 runs: from 3 s (2 atoms, 7×7×7 k-mesh) to 50 s (53 atoms, 2×2×2 k-mesh, charged cell) on 16 vCPUs (AMD EPYC), summing to 70 s.", "r²SCAN single point, 5 runs: from 4 s (2 atoms, 7×7×7 k-mesh) to 22 s (53 atoms, 2×2×2 k-mesh, charged cell) on 4 vCPUs (AMD EPYC), summing to 79 s.", "The learned potential PET-MAD, relaxations and nudged elastic bands for a vacancy's hops (53 atoms, at least 2 paths, minima and saddles relaxed again with 323 atoms): 2.7 min on 16 vCPUs (Intel Xeon).", "The learned potential PET-MAD, finite-difference Hessian to precondition DFT's steps, 2 runs (53 atoms): 34 to 35 s each on 4 vCPUs (AMD EPYC).", "Together these used 72 vCPU-minutes."]}}